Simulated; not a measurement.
{"formula": "PdAl", "space_group": "Pm-3m", "property": "relaxed structure and ground state", "method": {"name": "PBEsol", "program": "VASP 6.6.1", "in_general": "The crystal is relaxed with density functional theory in VASP, a plane-wave PAW code, using PBEsol, a GGA functional, with spin. DFT starts from a learned potential's guess (PET-MAD or PET-OMat) where that lies near the starting structure, and from the starting structure too where the guess goes far. A few collinear magnetic orders are tried wherever a moment survives, and the relaxation keeps the starting symmetry unless such an order lowers it. All this is at 0 K, for perfectly ordered crystals, without zero-point energy, spin–orbit coupling, a Hubbard U or long-range dispersion forces. VASP gives the energies, forces and stresses, and our own optimiser moves the atoms and the cell, with the stress corrected for the finite cutoff."}, "structure": {"cell": {"a": 3.043}, "sites": [["Pd", "1a", 0, 0, 0], ["Al", "1b", 0.5, 0.5, 0.5]], "relaxed_in": "PBEsol", "starting_structure": "a calculated one from the Materials Project", "before_relaxation": {"space_group": "Pm-3m", "cell": {"a": 3.051}, "sites": [["Pd", "1a", 0, 0, 0], ["Al", "1b", 0.5, 0.5, 0.5]]}}, "values": {"volume_Å3_per_atom": 14.08, "density_g_per_cm3": 7.86, "formation_energy_eV_per_atom": -0.902, "band_gap_eV": 0.0, "magnetic_order": "none"}, "notes_on_the_results": {"notes": ["Relaxed PdAl: space group Pm-3m, 2 atoms in the primitive cell, 14.08 Å³ per atom, 7.86 g/cm³", "Neighbours: Pd has 8 Al at 2.64 Å and 6 Pd at 3.04 Å. Al has 8 Pd at 2.64 Å and 6 Al at 3.04 Å.", "Formation energy: −0.902 eV per atom, from fcc Pd (space group Fm-3m, ferromagnetic in PBEsol, unlike the real metal) and fcc Al (space group Fm-3m).", "Magnetism: no moments. No lower state came from starting with parallel spins.", "Band gap (PBEsol): none, so it is a metal. The density of states at the Fermi level, averaged over about 0.1 eV, is 0.31 per eV per atom."]}, "run_times": {"this_calculation": ["VASP, PBEsol single point, 3 runs (2 atoms, light settings): from 6 s (1,372 k-points) to 12 s (256 k-points, spin-polarised) on 16 vCPUs, summing to 27 s.", "The learned potential PET-OMat, finite-difference Hessian to precondition DFT's relaxation, 2 runs (2 atoms): 8 s each on 4 vCPUs (AMD EPYC).", "VASP, PBEsol relaxation, 2 runs (2 atoms, 3 steps): 18 s (13×13×13 k-mesh) and 20 s (4,000 k-points) on 16 vCPUs (AMD EPYC).", "VASP, PBEsol single point with band energies (2 atoms, 1,458 k-points, bands at 140 k-points): 38 s on 16 vCPUs (AMD EPYC).", "Together these used 29 vCPU-minutes."]}}